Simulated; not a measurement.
{"formula": "FrLuTe4", "space_group": "P4/nbm", "property": "relaxed structure and formation energy", "method": {"name": "r²SCAN+rVV10", "program": "dft", "known_error": "On compounds with a large volume per atom in our tests, it missed measured formation enthalpies by 0.06 eV per atom and volumes by 1.7% on average."}, "notes": ["A learned potential took the relaxation's first steps, and DFT finished it. No distortion of lower symmetry was looked for, except any that an order of spins or orbitals brings, so the crystal may be unstable against one.", "The values with spin–orbit coupling rest on a further run, with no atom moved. All the others leave it out.", "The hull is built from a list of measured and predicted phases of these elements, in the same method. Most of those were relaxed by a learned potential and then loosely by DFT, which in a few left the potential's cell as it was.", "Our list of phases has no other structure of this formula, so none was compared.", "Nearly all the compounds of Fr from which the hull is built are copies of like elements' compounds, so a missing competing phase is likelier than usual.", "Francium has no stable isotope, so this crystal is radioactive."], "caution": "Some of these results are doubtful; see the notes after them.", "structure": {"origin_choice": 2, "cell": {"a": 6.795, "c": 9.526}, "sites": [["Fr", "2a", 0.25, 0.25, 0], ["Lu", "2b", 0.25, 0.25, 0.5], ["Te", "8m", 0.104, 0.896, 0.3139]], "relaxed_in": "r²SCAN+rVV10", "before_relaxation": {"source": "a guess, made by putting other elements into another crystal's structure, with its cell estimated from like compounds, by learned potentials and a fit to DFT's volumes", "space_group": "P4/nbm", "origin_choice": 2, "cell": {"a": 6.877, "c": 9.528}, "sites": [["Fr", "2a", 0.25, 0.25, 0], ["Lu", "2b", 0.25, 0.25, 0.5], ["Te", "8m", 0.104, 0.896, 0.3116]]}}, "values": {"formation_energy_eV_per_atom": -1.029, "energy_above_hull_meV_per_atom": 10, "band_gap_eV": 0.24, "gap_is_direct": false, "least_direct_gap_eV": 0.86, "density_g_per_cm3": 6.86, "volume_Å3_per_atom": 36.66, "magnetic_order": "none", "formation_energy_with_spin_orbit_eV_per_atom": -1.022, "band_gap_with_spin_orbit_eV": 0.19, "least_direct_gap_with_spin_orbit_eV": 0.81, "dimensions_of_bonding": 3, "is_polar": false, "nearest_neighbours_Å": {"Te–Te": 2.81, "Lu–Te": 3.15, "Fr–Te": 3.96}, "neighbours": {"Fr": "8 Te at 3.96 Å", "Lu": "8 Te at 3.15 Å [LuTe₈ square antiprism]", "Te": "1 Te at 2.81 Å, 2 Lu at 3.15 Å and 2 Fr at 3.96 Å"}, "lowest_mixture_of_other_formulas": [{"formula": "Fr3Lu11Te18", "space_group": "C2/m", "share_of_atoms": 0.485, "formation_energy_eV_per_atom": -1.573, "structure_is_by_analogy": true}, {"formula": "FrTe4", "space_group": "P2_1/c", "share_of_atoms": 0.303, "formation_energy_eV_per_atom": -0.458, "structure_is_by_analogy": true}, {"formula": "Fr2Te5", "space_group": "Cmcm", "share_of_atoms": 0.212, "formation_energy_eV_per_atom": -0.648, "structure_is_by_analogy": true}], "energy_above_that_mixture_meV_per_atom": 10}, "notes_on_the_results": {"notes": ["With a gap as narrow as this crystal's, r²SCAN+rVV10 can put the wrong valley lowest, as it does in Ge.", "Through its 8 Te, Lu shares edges with 4 Lu. That count leaves out Fr.", "The formation energy is relative to bcc Fr (a calculated form, as the solid has never been made), hcp Lu (ferromagnetic in r²SCAN+rVV10, unlike the real metal; the moments lower that metal by about 25 meV per Lu atom) and trigonal Te.", "The relaxed crystal is itself among the listed phases, one built by analogy with a form of CsGdTe₄.", "No moments survive from a start with parallel spins.", "The band gap is indirect, from Γ to a point near k = (0.29, 0.29, 0). The least direct gap lies at Γ. Here k is in the reciprocal axes of the conventional cell.", "In r²SCAN+rVV10, a gap as narrow as this crystal's is often half the real one, or less."]}, "run_times": {"relaxation_and_ground_state": ["The learned potential PET-MAD, first guess at the structure, which DFT may not use (12 atoms): 13 s on 4 vCPUs (AMD EPYC).", "r²SCAN+rVV10 single point, 5 runs (12 atoms): from 43 s (36 k-points, light settings) to 93 s (36 k-points, spin-polarised) on 4 vCPUs (Intel Xeon), summing to 5.6 min.", "r²SCAN+rVV10 relaxation, 2 runs (12 atoms): 27 s (96 k-points, 4 steps) and 2.7 min (36 k-points, 8 steps) on 16 vCPUs.", "r²SCAN+rVV10 single point with band energies (12 atoms, 64 k-points, bands at 39 k-points): 29 s on 16 vCPUs (Intel Xeon).", "r²SCAN+rVV10 single point with band energies (12 atoms, 64 k-points, bands at 13 k-points): 86 s on 4 vCPUs (Intel Xeon).", "r²SCAN+rVV10+SOC single point with band energies (12 atoms, 36 k-points, bands at 10 k-points): 4.0 min on 16 vCPUs (Intel Xeon).", "Together these used 2.5 vCPU-hours."]}}